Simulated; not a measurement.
{"formula": "ScPd3Ga2", "space_group": "P-3m1", "property": "Bader charges", "method": {"name": "r²SCAN, with Bader's analysis of the density", "program": "our DFT code", "known_error": "In our tests on over 100 crystals, our DFT code's and VASP's mean charges of an element differed by 0.01 e in the median, and by about 0.3 e at most, in perchlorates, where our DFT code's match a calculation with all the electrons."}, "notes": ["Sites are numbered by element in the order of the structure's list, and are given only where an element's atoms differ by 0.05 e or more.", "A Bader charge is not an oxidation state: in a salt it's usually smaller, and in an alloy it also counts how the atoms share the space.", "Our own script averages the atoms' charges, and gives any maximum of the density on a bond between two like atoms of a non-metal or metalloid to those atoms.", "Electrons between the atoms, as in an electride, count as an atom's unless the density has a maximum there."], "caution": "The crystal's structure or ground state is in some doubt; see the notes after the results.", "structure": {"cell": {"a": 4.43, "c": 10.942}, "sites": [["Sc", "2d", "1/3", "2/3", 0.1712], ["Pd", "2c", 0, 0, 0.272], ["Pd", "2d", "1/3", "2/3", 0.4275], ["Pd", "2d", "1/3", "2/3", 0.922], ["Ga", "1a", 0, 0, 0], ["Ga", "1b", 0, 0, 0.5], ["Ga", "2d", "1/3", "2/3", 0.6734]], "relaxed_in": "r²SCAN", "starting_structure": "a calculated one from the Alexandria database"}, "values": {"mean_charges_e": {"Sc": 1.63, "Pd": -0.79, "Ga": 0.37}, "charges_of_unlike_sites_e": {"Pd1": -0.85, "Pd2": -0.58, "Pd3": -0.94, "Ga1": 0.18, "Ga2": 0.62, "Ga3": 0.34}, "mean_basin_volumes_Å3": {"Sc": 10.0, "Pd": 18.7, "Ga": 13.5}}, "ground_state": {"method": "r²SCAN", "program": "our DFT code", "energy_above_hull_meV_per_atom": 44, "magnetic_order": "none"}, "notes_on_the_results": {"notes": ["The remaining notes are on the crystal's structure and ground state.", "The crystal lies 44 meV per atom above another structure of this formula, one built by analogy with a form of YPd₃Ga₂, in space group P6_3/mmc."]}, "run_times": {"this_property": ["Our DFT code, r²SCAN single point with Bader charges (12 atoms, 605 k-points): 35 s on 4 vCPUs (AMD EPYC)."]}}